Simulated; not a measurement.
{"formula": "Ge", "space_group": "Fd-3m", "property": "the optical frequencies, with the atoms that move in each", "method": {"name": "lattice dynamics at Γ, starting from the crystal as relaxed in r²SCAN+D3", "program": "our DFT code", "run_in": "r²SCAN+D3", "as_run": ["Our DFT code calculated the vibrations at Γ by perturbation theory in r²SCAN+D3, for the relaxed crystal."], "in_general": "The harmonic frequencies at the zone centre of the primitive cell are calculated in the ground state's own method and magnetic order, for a metal or an insulator. They leave out the longitudinal shift, anharmonicity and the rest of the zone, so they can't show that a crystal is stable. Against 15 or more crystals' measurements, r²SCAN's and HSE06's highest frequency was typically 2 or 3% off, more if soft. Our DFT code gives the force constants, or VASP the forces on displaced atoms, from which our own scripts take them. The scripts impose the crystal's symmetry and the acoustic sum rule, and find the modes."}, "notes": ["Our DFT code calculated the vibrations at Γ by perturbation theory in r²SCAN+D3, for the relaxed crystal."], "values": {"lowest_optical_vibration_at_Γ_in_cm⁻¹": 301, "highest_vibration_at_Γ_without_the_longitudinal_shift_in_cm⁻¹": 301}, "structure": {"origin_choice": 2, "cell": {"a": 5.648}, "sites": [["Ge", "8a", 0.125, 0.125, 0.125]], "relaxed_in": "r²SCAN+D3", "starting_structure": "a measured one from the Crystallography Open Database"}, "notes_on_the_results": {"notes": ["Optical vibrations at Γ in cm⁻¹: 301 (×3).", "The root mean square of all the frequencies at Γ, with the three acoustic ones as zero, is 213 cm⁻¹."]}, "run_times": {"this_calculation": ["Our DFT code, r²SCAN+D3 DFPT Γ-point phonons with their ground state (2 atoms, 1,024 k-points): 12 s on 4 vCPUs (Intel Xeon)."]}}